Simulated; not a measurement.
{"material": "amorphous SiO₂/largely crystalline HfO₂ with an oxide layer of 50% Pm and 50% Zr, at 3.6×10¹⁴ cations/cm²", "family": "thinner and thicker dipole layers between amorphous silica and largely crystalline hafnia", "design": {"dopant": "Pm", "codopant": "Zr", "share": 50, "cations": 4}, "added_cations_1e14_per_cm2": {"Pm": 1.81, "Zr": 1.81}, "method": "Learned potentials made this structure. NEP89 quenched the two films, and PET-MAD relaxed them, and then, with every mass set to 25 u, melted the middle of the stack at 5000 K, held it at 3200 K for 4.5 ps, cooled it to 1400 K in 9 ps and then to 100 K, and relaxed it. r²SCAN in our DFT code at 500 eV (PAW, Γ point, dipole correction) then relaxed it for up to 12 steps, towards 0.12 eV/Å. Atoms tagged 0 stayed where the potentials put them, and those tagged 2 moved as one body. The undoped stacks' and crystalline oxides' values were calculated beforehand in our DFT code, with the same PAW files. A threshold shift is the vacuum step of a blank, which is the same stack with a layer of HfO₂, less this stack's. The learned potential is poor for open 4f shells, so it melted La in place of Pm, and only the DFT relaxation tells the two apart. There Pm is trivalent, with its 4f electrons held in the core, so their levels are left out of the gap. The blank's layer has as many cations as this one. What HSE06 adds to the blank is taken from a blank with eight. No cell was tested for whether bonds still join the silica to the hafnia.", "check_against_measurements": "At this dose the method failed its check. With La, Al and Y, mean shifts from the blank were 0.165 V off, where predicting no shift gives 0.166, though the three came out in the measured order. From the stack with no layer, which wasn't the check's zero, they were 0.05 V off. The measured values were interpolated or scaled from other doses, and the other elements and quantities are unchecked at this one. No measured shift was compared for Pm. No measured shift was compared for Zr.", "limits": "There is no silicon channel, gate metal or fixed charge, and the layer was put at the interface by hand. The potentials have no explicit long-range electrostatics. PET-MAD's energies favour large dipoles more than r²SCAN's do, so it probably exaggerates differences between layers. The slab's free faces can set its gap. The melt's height is fixed by an assumed volume for each oxide, which the added thickness mostly repeats.", "note": "This is one small glass. Its step scatters from glass to glass by 0.6 to 1.2 V, depending on the layer, so only the mean of many is a prediction. A state's shares are as our DFT code divides it among the atoms, and another division would give other shares.", "caution": "Some of these results are doubtful; see the notes after them.", "zero_of_the_shifts": "The blank only adds HfO₂ to HfO₂, which should shift nothing, yet its vacuum step lies 0.21 ± 0.05 V from that of the stack with no layer, for an unknown cause. So the zero of these shifts is unsure by about that much, and those from the blank were mostly more negative than the measured ones.", "threshold_shift_of_all_cells_V": {"mean": -0.258, "standard_error": 0.069, "cells": 127, "mean_from_the_stack_with_no_layer": -0.045}, "r2SCAN": {"vacuum_step_hafnia_less_silica_eV": -1.83, "slab_gap_eV": 3.247, "highest_filled_state_shares": {"Si": 0.0, "O": 0.95, "Hf": 0.03, "Zr": 0.02, "Pm": 0.0}, "lowest_empty_state_shares": {"Si": 0.0, "O": 0.48, "Hf": 0.52, "Zr": 0.0, "Pm": 0.0}, "threshold_shift_V": -0.339, "largest_force_left_eV_per_angstrom": 0.601, "dopants": {"Pm": {"effective_coordination_number": 5.41, "oxygen_bond_angstrom": 2.442, "share_of_its_oxygens_on_Si": 0.62, "share_of_its_oxygens_on_Hf": 0.77}, "Zr": {"effective_coordination_number": 5.55, "oxygen_bond_angstrom": 2.107, "share_of_its_oxygens_on_Si": 0.17, "share_of_its_oxygens_on_Hf": 0.75}}, "Si_O_Si_bridges": 41, "oxygens_on_one_Si": 15, "O_O_bonds": 0}, "structure_from_the_learned_potentials": {"cell_angstrom": [10.5, 10.5, 28.0], "elements": "Si Si O O Si O Si O Si Si O O O O O O Si O O Si O O Si O O O O O Si O O O O Si O O Si Si O O Si O Si Si O O Si Si O O O O O O Si O O O O O O O Si O O Si O Si Si O O Si O O O O O O Hf O Hf O O O Hf O O O O O O O Hf O O Hf O O O Hf O Hf Hf Hf Hf O Hf O Hf Hf O Hf O O O O O Hf O O Hf Hf O O Hf Hf O O O O O O O O O Hf Hf O O O Hf O Hf Hf Zr O Pm O O Pm O O Zr O O", "tags": "01010000111000011101111001001111111001100001110001010110001110011110111022211112211121111122122211112122122121122121211221212111121112221121111211111111111", "positions_angstrom": [[4.026, 0.804, 6.099], [7.966, 2.872, 12.152], [7.85, 9.579, 5.253], [6.308, 7.78, 10.033], [6.425, 9.243, 6.011], [7.815, 1.216, 8.467], [9.622, 6.257, 5.928], [5.628, 2.714, 8.747], [2.741, 8.439, 15.198], [2.821, 2.596, 10.468], [0.282, 5.051, 12.366], [0.784, 2.546, 5.408], [5.471, 4.987, 5.46], [0.204, 5.222, 5.228], [9.85, 6.064, 7.547], [4.142, 6.967, 9.019], [6.636, 1.671, 9.546], [1.512, 10.266, 9.634], [6.724, 6.075, 7.52], [5.773, 6.648, 8.922], [10.351, 4.472, 9.723], [3.756, 3.887, 10.183], [0.148, 3.895, 11.24], [9.876, 7.841, 5.582], [8.093, 5.905, 5.419], [4.862, 9.994, 12.651], [2.8, 4.302, 5.348], [1.184, 4.244, 7.421], [9.062, 8.796, 12.55], [6.122, 0.157, 10.09], [1.631, 6.225, 9.074], [2.36, 2.092, 9.016], [4.945, 6.803, 17.72], [4.82, 4.053, 9.009], [5.825, 5.195, 9.687], [3.598, 0.368, 7.633], [8.024, 10.09, 8.377], [2.796, 6.803, 10.059], [0.239, 4.993, 17.011], [4.524, 2.376, 5.943], [1.084, 0.961, 5.712], [5.212, 10.276, 5.627], [9.383, 9.387, 5.823], [6.889, 9.267, 10.554], [9.51, 2.827, 11.638], [3.765, 1.506, 11.167], [1.238, 4.073, 5.809], [2.177, 0.593, 8.422], [4.113, 4.438, 7.6], [5.881, 2.434, 15.38], [6.049, 7.687, 5.612], [3.128, 6.029, 11.454], [2.629, 0.649, 5.231], [10.384, 9.167, 11.612], [5.402, 1.747, 18.58], [6.734, 9.429, 7.613], [9.28, 9.691, 7.428], [1.032, 0.646, 7.299], [7.091, 2.561, 10.79], [3.808, 1.543, 13.773], [2.239, 8.182, 10.668], [10.432, 10.447, 5.13], [4.257, 4.004, 6.043], [8.299, 9.352, 9.75], [7.662, 4.424, 12.596], [1.409, 9.492, 11.077], [2.187, 10.324, 12.226], [0.467, 5.274, 8.441], [3.649, 0.546, 12.505], [7.469, 9.246, 12.063], [0.53, 1.003, 17.134], [6.55, 6.152, 5.926], [5.505, 9.779, 22.058], [7.971, 8.36, 20.715], [2.955, 9.902, 22.171], [2.098, 7.649, 16.521], [9.034, 3.848, 15.09], [0.079, 1.068, 20.054], [3.978, 3.221, 14.963], [10.478, 9.93, 22.214], [9.807, 1.356, 21.861], [0.284, 1.835, 14.641], [0.324, 8.269, 20.274], [0.342, 6.361, 14.488], [9.574, 4.693, 21.728], [9.873, 8.941, 16.64], [1.64, 2.928, 18.541], [8.509, 0.971, 16.235], [2.686, 2.23, 16.198], [0.078, 4.859, 20.006], [3.066, 6.56, 22.099], [7.995, 4.508, 20.544], [9.271, 1.084, 18.117], [0.57, 3.019, 22.008], [8.44, 6.385, 22.189], [6.726, 9.964, 20.488], [6.849, 8.271, 16.531], [4.012, 4.58, 13.441], [5.316, 5.131, 19.998], [2.053, 5.618, 13.384], [5.534, 1.304, 20.252], [3.533, 8.276, 17.995], [4.21, 8.242, 21.61], [1.9, 3.015, 20.482], [6.462, 6.283, 16.359], [2.722, 8.269, 20.195], [1.611, 9.966, 20.565], [6.916, 2.04, 18.177], [4.262, 1.056, 21.862], [7.636, 2.88, 16.182], [1.964, 4.204, 14.831], [9.632, 8.035, 21.766], [0.38, 6.445, 22.07], [5.238, 8.613, 19.821], [2.8, 4.807, 20.254], [2.603, 6.466, 18.559], [5.787, 1.746, 22.87], [0.213, 6.949, 16.408], [7.312, 4.607, 17.22], [8.657, 2.965, 22.57], [6.936, 6.334, 20.672], [9.112, 5.079, 18.292], [8.045, 0.875, 21.14], [9.895, 6.958, 18.302], [4.329, 4.943, 21.764], [8.86, 5.641, 14.028], [4.299, 2.936, 18.601], [4.573, 0.521, 17.952], [6.656, 6.035, 14.396], [3.486, 3.02, 21.933], [2.163, 9.88, 18.517], [7.519, 6.588, 18.744], [4.003, 9.014, 16.05], [5.558, 6.772, 22.046], [2.74, 1.151, 20.341], [1.693, 6.47, 20.501], [4.055, 5.056, 18.278], [1.613, 9.534, 14.822], [6.018, 4.298, 22.55], [4.566, 4.692, 16.379], [2.617, 1.276, 17.915], [8.654, 6.486, 15.989], [8.333, 8.305, 17.778], [6.847, 2.813, 21.63], [10.421, 0.012, 15.208], [9.318, 3.024, 17.816], [5.554, 5.728, 12.388], [2.978, 7.314, 14.049], [8.839, 7.227, 12.755], [6.416, 0.137, 14.226], [9.09, 9.687, 13.898], [8.02, 10.05, 18.755], [0.69, 3.13, 16.062], [1.567, 3.092, 11.328], [7.549, 1.753, 13.219]]}, "structure_after_r2SCAN": {"cell_angstrom": [10.5, 10.5, 28.0], "elements": "Si Si O O Si O Si O Si Si O O O O O O Si O O Si O O Si O O O O O Si O O O O Si O O Si Si O O Si O Si Si O O Si Si O O O O O O Si O O O O O O O Si O O Si O Si Si O O Si O O O O O O Hf O Hf O O O Hf O O O O O O O Hf O O Hf O O O Hf O Hf Hf Hf Hf O Hf O Hf Hf O Hf O O O O O Hf O O Hf Hf O O Hf Hf O O O O O O O O O Hf Hf O O O Hf O Hf Hf Zr O Pm O O Pm O O Zr O O", "tags": "01010000111000011101111001001111111001100001110001010110001110011110111022211112211121111122122211112122122121122121211221212111121112221121111211111111111", "positions_angstrom": [[4.026, 0.804, 6.099], [8.11, 2.82, 12.067], [7.85, 9.579, 5.253], [6.261, 7.732, 10.114], [6.425, 9.243, 6.011], [7.815, 1.216, 8.467], [9.622, 6.257, 5.928], [5.628, 2.714, 8.747], [3.286, 8.284, 14.606], [2.904, 2.57, 10.43], [0.351, 4.948, 12.274], [0.784, 2.546, 5.408], [5.471, 4.987, 5.46], [0.204, 5.222, 5.228], [9.85, 6.064, 7.547], [4.185, 6.935, 8.877], [6.625, 1.653, 9.509], [1.591, 10.122, 9.522], [6.724, 6.075, 7.52], [5.819, 6.664, 8.914], [10.427, 4.407, 9.705], [3.758, 3.864, 10.085], [0.236, 3.759, 11.17], [9.876, 7.841, 5.582], [8.093, 5.905, 5.419], [5.264, 9.606, 11.909], [2.8, 4.302, 5.348], [1.184, 4.244, 7.421], [9.194, 8.766, 12.344], [6.011, 0.201, 9.933], [1.631, 6.256, 8.99], [2.256, 2.064, 9.064], [5.212, 6.537, 17.2], [4.857, 4.066, 8.976], [5.86, 5.194, 9.68], [3.598, 0.368, 7.633], [8.024, 10.09, 8.377], [2.87, 6.742, 9.91], [0.708, 4.766, 16.52], [4.524, 2.376, 5.943], [1.084, 0.961, 5.712], [5.212, 10.276, 5.627], [9.383, 9.387, 5.823], [6.64, 9.348, 10.715], [9.63, 2.64, 11.505], [3.962, 1.507, 10.995], [1.238, 4.073, 5.809], [2.177, 0.593, 8.422], [4.113, 4.438, 7.6], [6.08, 1.976, 15.318], [6.049, 7.687, 5.612], [3.215, 5.878, 11.232], [2.629, 0.649, 5.231], [10.541, 9.225, 11.481], [5.843, 1.505, 17.945], [6.734, 9.429, 7.613], [9.28, 9.691, 7.428], [1.032, 0.646, 7.299], [7.107, 2.394, 10.853], [4.54, 0.977, 13.447], [2.374, 8.077, 10.629], [10.432, 10.447, 5.13], [4.257, 4.004, 6.043], [8.098, 9.394, 9.806], [7.91, 4.422, 12.313], [1.566, 9.404, 10.959], [2.546, 10.21, 11.976], [0.467, 5.274, 8.441], [4.073, 0.27, 12.054], [7.597, 9.301, 12.109], [0.844, 0.8, 16.69], [6.55, 6.152, 5.926], [5.834, 9.548, 21.456], [8.299, 8.129, 20.114], [3.284, 9.671, 21.569], [2.741, 7.554, 15.978], [9.488, 3.774, 14.59], [0.43, 0.892, 19.464], [4.366, 2.922, 14.527], [10.807, 9.699, 21.612], [10.135, 1.125, 21.26], [0.54, 1.598, 14.203], [0.676, 8.082, 19.706], [0.816, 6.354, 14.214], [9.902, 4.462, 21.127], [10.448, 8.658, 16.287], [2.126, 2.777, 17.882], [8.798, 0.67, 15.763], [3.017, 1.804, 15.564], [0.513, 4.52, 19.482], [3.395, 6.329, 21.497], [8.323, 4.277, 19.943], [9.496, 0.904, 17.62], [0.899, 2.788, 21.406], [8.768, 6.154, 21.587], [7.055, 9.733, 19.886], [7.264, 8.127, 16.036], [4.44, 4.234, 13.006], [5.623, 4.898, 19.394], [2.344, 5.416, 13.071], [5.863, 1.072, 19.651], [4.002, 8.133, 17.512], [4.538, 8.011, 21.008], [2.228, 2.784, 19.88], [6.824, 6.112, 15.977], [3.051, 8.038, 19.594], [1.94, 9.734, 19.963], [7.416, 1.779, 17.802], [4.59, 0.825, 21.26], [8.057, 2.57, 15.404], [2.362, 3.943, 14.426], [9.96, 7.804, 21.164], [0.708, 6.214, 21.468], [5.551, 8.373, 19.21], [3.129, 4.576, 19.653], [2.8, 6.264, 17.924], [6.116, 1.515, 22.268], [0.888, 6.751, 16.19], [7.589, 4.283, 16.519], [8.986, 2.734, 21.968], [7.264, 6.103, 20.07], [9.396, 4.846, 17.491], [8.374, 0.644, 20.538], [10.282, 6.648, 17.95], [4.658, 4.712, 21.162], [9.28, 5.596, 13.653], [4.703, 2.658, 17.97], [5.023, 0.222, 17.376], [7.032, 6.025, 14.042], [3.815, 2.789, 21.331], [2.572, 9.652, 17.919], [7.787, 6.34, 18.105], [4.625, 8.934, 15.286], [5.887, 6.541, 21.444], [3.068, 0.92, 19.739], [2.022, 6.238, 19.899], [4.278, 4.783, 17.716], [2.088, 9.323, 14.322], [6.347, 4.067, 21.948], [4.8, 4.415, 15.859], [3.04, 1.046, 17.344], [9.115, 6.24, 15.774], [8.797, 8.042, 17.251], [7.176, 2.582, 21.029], [10.872, -0.244, 14.821], [9.689, 2.819, 17.11], [5.82, 5.682, 12.172], [3.541, 7.048, 13.58], [9.074, 7.174, 12.393], [6.411, -0.223, 14.254], [9.375, 9.447, 13.786], [8.381, 9.784, 18.206], [1.032, 2.872, 15.625], [1.714, 3.073, 11.392], [7.754, 1.932, 13.379]]}, "notes_on_the_results": {"known_limit": "Where our DFT code holds a lanthanide's 4f shell in the core, it uses pslibrary's PAW files with an added f projector. That projector was set by agreement with VASP, so a repeat in VASP isn't wholly independent. "}, "run_times": ["melt and quench of 2 cells with the learned potential PET-MAD, 64 runs (155 atoms): 2,363 to 4,359 s each on 4 vCPUs (AMD EPYC, Intel Xeon).", "r²SCAN relaxation in our DFT code, 127 runs (155 atoms): 109 to 729 s each on 16 vCPUs (AMD EPYC, Intel Xeon).", "HSE06 single point in our DFT code, 4 runs (155 atoms): 402 to 594 s each on 16 vCPUs (AMD EPYC)."]}